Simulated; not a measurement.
{"formula": "Sr2CuWO6", "space_group": "I4/mmm", "property": "relaxed structure and formation energy", "method": {"name": "r²SCAN", "program": "dft", "known_error": "On oxides and halides in our tests, it missed measured formation enthalpies by 0.07 eV per atom and volumes by 1% on average. Its competing phases and elements may have used any of our builds. Put on one zero, their energies agreed within 0.13 meV per atom in nine of ten, but about one magnetic run in fifty ended in another state."}, "notes": ["A learned potential took the relaxation's first steps, and DFT finished it. No distortion of lower symmetry was looked for, except any that an order of spins or orbitals brings, so the crystal may be unstable against one.", "The values with spin–orbit coupling rest on a further run, with no atom moved and the spins started along c. All the others leave it out.", "The hull is built from a list of measured and predicted phases of these elements, in the same method. Most of those were relaxed by a learned potential and then loosely by DFT, which in a few left the potential's cell as it was.", "In our tests the cohesive energies of 22 transition metals missed by 0.4 eV per atom on average, and a compound carries its elements' errors in proportion.", "A label such as O1 counts that element's sites, in the structure's order.", "The formation energy is relative to fcc Sr (ferromagnetic in r²SCAN, unlike the real metal; the moments lower that metal by about 8 meV per Sr atom), fcc Cu, bcc W and O₂ molecules.", "Without a U, r²SCAN can turn an insulating oxide or halide with moments into a metal.", "r²SCAN can give a metal moments that are too large, or that the real one lacks, and can choose the wrong order."], "caution": "Some of these results are doubtful; see the notes after them.", "values": {"formation_energy_eV_per_atom": -2.483, "energy_above_hull_meV_per_atom": 47, "cohesive_energy_eV_per_atom": 5.73, "band_gap_eV": 0.0, "states_at_fermi_level_per_eV_per_atom": 0.017, "unenhanced_sommerfeld_coefficient_mJ_per_K2_per_mol_of_atoms": 0.04, "density_g_per_cm3": 6.93, "volume_Å3_per_atom": 12.43, "magnetic_order": "ferromagnetic", "kind_of_order_is_decided_in_this_method": false, "net_moment_μB_per_formula_unit": 1.0, "formation_energy_with_spin_orbit_eV_per_atom": -2.478, "band_gap_with_spin_orbit_eV": 0.0, "states_at_fermi_level_with_spin_orbit_per_eV_per_atom": 0.017, "dimensions_of_bonding": 3, "is_polar": false, "nearest_neighbours_Å": {"Cu–O": 1.91, "W–O": 1.91, "Sr–O": 2.78}, "neighbours": {"Sr": "12 O (8 at 2.78 and 4 at 2.85 Å) [SrO₁₂ cuboctahedron]", "Cu": "6 O (2 at 1.91 and 4 at 2.12 Å) [CuO₆ octahedron, uneven bonds]", "W": "6 O at 1.91 Å [WO₆ octahedron]", "O1": "1 W at 1.91 Å, 1 Cu at 1.91 Å (W–O–Cu 180°) and 4 Sr at 2.85 Å", "O2": "1 W at 1.91 Å, 1 Cu at 2.12 Å (W–O–Cu 180°) and 4 Sr at 2.78 Å"}, "shortest_distances_of_other_pairs_Å": {"Sr–Cu": 3.43, "Sr–W": 3.43, "Sr–Sr": 3.82, "Cu–W": 3.82}, "lowest_mixture_of_other_formulas": [{"formula": "Sr2WO5", "space_group": "C2/m", "share_of_atoms": 0.8, "formation_energy_eV_per_atom": -2.97, "structure_is_from": "our own calculations"}, {"formula": "CuO", "space_group": "C2/c", "share_of_atoms": 0.2, "formation_energy_eV_per_atom": -0.771, "structure_is_from": "the Materials Project"}], "energy_above_that_mixture_meV_per_atom": 47}, "measured": ["Measured on Sr2CuWO6 (I4/m): volume 12.40 Å³/atom (diffraction).", "Measured on Sr2CuWO6 (I4/m): volume 12.32 Å³/atom (diffraction)."], "structure": {"cell": {"a": 5.702, "c": 7.647}, "sites": [["Sr", "4d", 0, 0.5, 0.25], ["Cu", "2a", 0, 0, 0], ["W", "2b", 0, 0, 0.5], ["O", "4e", 0, 0, 0.2501], ["O", "8h", 0.263, 0.263, 0]], "relaxed_in": "r²SCAN", "before_relaxation": {"source": "a calculated one from the Materials Project", "space_group": "Fm-3m", "cell": {"a": 8.024}, "sites": [["Sr", "8c", 0.25, 0.25, 0.25], ["Cu", "4a", 0, 0, 0], ["W", "4b", 0.5, 0.5, 0.5], ["O", "24e", 0.2575, 0, 0]]}}, "notes_on_the_results": {"notes": ["The states at the Fermi level are averaged over about 0.1 eV. The mesh of k-points doesn't resolve so few, so they and the Sommerfeld coefficient are only rough.", "The crystal's relaxation began in space group Fm-3m with 10 atoms in the primitive cell, and didn't keep that symmetry.", "Through its 12 O, Sr shares faces with 6 Sr, 4 Cu and 4 W, and corners with 12 Sr. Through its 6 O, Cu shares faces with 8 Sr, and corners with 6 W. Through its 6 O, W shares faces with 8 Sr, and corners with 6 Cu.", "Another structure of this formula, a measured one (COD 1533206) in space group I4/m, lies 20 meV per atom below the crystal. That structure has a formation energy of −2.504 eV per atom and 12.4 Å³ per atom, and is listed with 10 atoms in its primitive cell. On its own mesh of k-points, that structure's gap is 0.4 eV in r²SCAN (a full calculation may find another magnetic order, and a gap that differs by about 1 eV).", "The magnetic order is undecided, since the lowest states are too close to rank with confidence.", "The starting structure's symmetry leaves electrons in a partly filled degenerate level, so strains that split it were tried too, and led to this state.", "Any gap is under 0.05 eV, as the valence and conduction bands touch or nearly do. They are at most 0.04 eV apart.", "With spin–orbit coupling any gap is at most 0.03 eV."]}, "run_times": {"relaxation_and_ground_state": ["The learned potential PET-MAD, first guess at the structure, which DFT may not use (10 atoms): 10 s on 4 vCPUs (Intel Xeon).", "r²SCAN single point, 25 runs: from 8 s (10 atoms, 5×5×5 k-mesh, spin-polarised, light settings) to 45 s (20 atoms, 108 k-points, spin-polarised, light settings) on 4 vCPUs (Intel Xeon), summing to 9.7 min.", "r²SCAN single point, 2 runs (20 atoms, 512 k-points, spin-polarised): 20 to 44 s each on 16 vCPUs (Intel Xeon).", "r²SCAN relaxation, 2 runs (10 atoms, 7×7×7 k-mesh, spin-polarised): 5 s (5 steps) and 17 s (9 steps) on 16 vCPUs (Intel Xeon).", "r²SCAN single point with band energies, 4 runs (10 atoms, 9×9×9 k-mesh, spin-polarised): from 15 s (bands at 8 k-points) to 36 s (bands at 487 k-points) on 16 vCPUs (Intel Xeon), summing to 89 s.", "r²SCAN single point with density of states (10 atoms, 6×6×6 k-mesh, 12×12×12 k-mesh for the density of states, spin-polarised): 15 s on 16 vCPUs (Intel Xeon).", "r²SCAN+SOC single point with density of states (10 atoms, 6×6×6 k-mesh, 12×12×12 k-mesh for the density of states): 1.7 min on 16 vCPUs (Intel Xeon).", "r²SCAN+SOC single point with band energies (10 atoms, 6×6×6 k-mesh, bands at 12 k-points): 11 s on 16 vCPUs (Intel Xeon).", "Together these used 2.0 vCPU-hours."]}}